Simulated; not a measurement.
{"formula": "Zr2ON2", "space_group": "P1", "property": "effective masses", "method": {"name": "r²SCAN without spin–orbit coupling or phonons, as the bare bands' conductivity masses, averaged over each edge's carriers at 300 K", "program": "The DFT code and BoltzTraP2 26.3.1", "known_error": "In our tests against HSE06 with spin–orbit coupling, r²SCAN's mean masses were 8% off for the electrons of 12 semiconductors and 13% off for the holes of nine, which were mostly too light."}, "notes": ["A carrier's mass is the harmonic mean over directions.", "The distance to the next band is the least at one k-point, among the states within 0.1 eV of the edge.", "Coordinates of k are in the reciprocal axes of the conventional cell.", "The remaining notes are on the crystal's structure and ground state.", "The gap in r²SCAN is typically 20 to 30% too narrow, by our tests."], "structure": {"cell": {"a": 8.774, "b": 8.786, "c": 8.789, "alpha": 109.6, "beta": 109.26, "gamma": 109.44}, "sites": [["Zr", "1a", 0, 0, 0], ["Zr", "1a", 0.0034, 0.5023, 0.5086], ["Zr", "1a", 0.0374, 0.2762, 0.8171], ["Zr", "1a", 0.2107, 0.24, 0.5273], ["Zr", "1a", 0.24, 0.5199, 0.2684], ["Zr", "1a", 0.2491, 0.0203, 0.7968], ["Zr", "1a", 0.2895, 0.8143, 0.0406], ["Zr", "1a", 0.4708, 0.7875, 0.7543], ["Zr", "1a", 0.5005, 0.0689, 0.571], ["Zr", "1a", 0.5059, 0.5633, 0.0815], ["Zr", "1a", 0.5321, 0.2773, 0.3246], ["Zr", "1a", 0.719, 0.7393, 0.5372], ["Zr", "1a", 0.7426, 0.5329, 0.7813], ["Zr", "1a", 0.761, 0.031, 0.2987], ["Zr", "1a", 0.7841, 0.3137, 0.0376], ["Zr", "1a", 0.9555, 0.7693, 0.2472], ["O", "1a", 0.0234, 0.7522, 0.0228], ["O", "1a", 0.2209, 0.9876, 0.5156], ["O", "1a", 0.2674, 0.4945, 0.5251], ["O", "1a", 0.2957, 0.2985, 0.8167], ["O", "1a", 0.4847, 0.7979, 0.515], ["O", "1a", 0.526, 0.7949, 0.0152], ["O", "1a", 0.7369, 0.2526, 0.2378], ["O", "1a", 0.7844, 0.2876, 0.7727], ["N", "1a", 0.0084, 0.2571, 0.0565], ["N", "1a", 0.0272, 0.5784, 0.3054], ["N", "1a", 0.2119, 0.7554, 0.7563], ["N", "1a", 0.2399, 0.5606, 0.0448], ["N", "1a", 0.2827, 0.0712, 0.0581], ["N", "1a", 0.4766, 0.4832, 0.2741], ["N", "1a", 0.4798, 0.3012, 0.552], ["N", "1a", 0.5143, 0.0141, 0.3233], ["N", "1a", 0.5252, 0.061, 0.8295], ["N", "1a", 0.7062, 0.5154, 0.0116], ["N", "1a", 0.7158, 0.766, 0.7989], ["N", "1a", 0.7595, 0.8004, 0.3275], ["N", "1a", 0.7959, 0.5384, 0.5584], ["N", "1a", 0.9796, 0.2701, 0.5583], ["N", "1a", 0.9809, 0.9956, 0.7375], ["N", "1a", 0.9947, 0.0402, 0.2563]], "relaxed_in": "r²SCAN", "starting_structure": "a calculated one from the Materials Project"}, "values": {"electron_mass_mₑ": 0.69, "electron_masses_by_direction_mₑ": {"at 20° from the normal to the ac plane": 0.65, "at 18° from [01−1]": 0.69, "at 16° from a": 0.74}, "electron_density_of_states_mass_mₑ": 0.68, "effective_density_of_conduction_states_at_300_K_per_cm3": 1.4e+19, "conduction_bottom_at": "Γ", "distance_to_the_next_conduction_band_eV": 0.66, "hole_mass_mₑ": 2.8, "hole_masses_by_direction_mₑ": {"at 10° from [101]": 1.6, "at 12° from [110]": 3.7, "at 10° from [011]": 5.0}, "hole_density_of_states_mass_mₑ": 4.7, "effective_density_of_valence_states_at_300_K_per_cm3": 2.5e+20, "valence_top_at": "near k = (−0.47, 0.25, 0.48)", "distance_to_the_next_valence_band_eV": 0.06}, "ground_state": {"method": "r²SCAN", "program": "dft", "energy_above_hull_meV_per_atom": 0, "magnetic_order": "none"}, "run_times": {"this_property": ["r²SCAN single point with band energies, 6 runs (40 atoms, 3×3×3 k-mesh): from 36 s (bands at 1 k-point) to 5.2 min (bands at 320 k-points) on 16 vCPUs, summing to 15 min.", "BoltzTraP2, band interpolation and Boltzmann transport (40 atoms, 6 bands, 585 irreducible k-points): 6 s on 4 vCPUs (AMD EPYC).", "Together these used 4.0 vCPU-hours."]}}